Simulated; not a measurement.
{"formula": "YAgAs2", "space_group": "Pnma", "property": "optical response and colour of a metal", "method": {"name": "r²SCAN", "program": "dft", "known_error": "In our tests on 21 metals, its reflectance near 633 nm missed the measured one by 4 percentage points in the median, but by 19 to 28 in copper, TiN and AuAl₂, and in an earlier test by 38 in VN."}, "notes": ["The spectrum is that of independent particles, without local fields or spin–orbit coupling. The free electrons' damping isn't calculated, but taken as 0.1 eV. The transitions between bands are smeared by 0.1 eV, and their lifetimes, which would smooth peaks and dips, are left out.", "A reflectance is a flat surface's at normal incidence, and the colour is that of its mirror reflection in daylight. They and ε are means over polarisations. The film is free-standing and has that mean ε, and the sunlight is AM1.5G. The sphere is far smaller than the wavelength, and a value for a range is a mean over photon energy. The dip is the lowest clear local minimum from 390 to 750 nm, and its place is only rough.", "r²SCAN puts the filled d bands of Ag too high, so any transitions from them begin too low, in a true metal by some tenths of an eV.", "The lowest plasmon is taken as the first energy at which ε₁ rises through zero with an ε₂ under 2, or under 5 if that zero is sharp. The strongest peak of energy loss can lie far higher. Over 8 eV ε₁ often grazes zero, so the plasmon can be many eV wide, and another zero could have counted. Its energy hasn't been tested against measurement."], "values": {"unscreened_plasma_energy_of_free_electrons_eV": 2.36, "least_unscreened_plasma_energy_over_polarisations_eV": 0.73, "polarisation_of_plasmon_and_onset": "along b", "lowest_plasmon_eV": 15.26, "interband_onset_eV": null, "reflectance_percent": {"450 nm": 48, "550 nm": 51, "633 nm": 49, "650 nm": 49}, "permittivity_at_633_nm": {"ε1": 12, "ε2": 19}, "dip_in_reflectance": {"wavelength_nm": 400, "reflectance_percent": 43}, "interband_ε2": {"0.5 eV": 13, "0.75 eV": 12, "1 eV": 14, "1.25 eV": 19, "1.5 eV": 19, "2 eV": 20, "3 eV": 13, "5 eV": 8.5}, "colour_CIELAB": {"L*": 76, "a*": -3, "b*": 3, "C*": 4}, "sunlight_absorbed_by_an_opaque_piece_percent": 51, "daylight_through_a_10_nm_film_percent": 21, "width_of_hyperbolic_range_eV": 0.0, "absorption_of_a_small_sphere_in_water_um2_per_um3": {"400 to 700 nm": 13, "700 to 1350 nm": 3.5}, "mean_interband_ε2_from_800_to_2500_nm": 16}, "structure": {"cell": {"a": 21.078, "b": 3.95, "c": 3.969}, "sites": [["Y", "4c", 0.1133, 0.25, 0.2327], ["Ag", "4c", 0.25, 0.25, 0.7316], ["As", "4c", 0.0015, 0.25, 0.7078], ["As", "4c", 0.3427, 0.25, 0.2323]], "relaxed_in": "r²SCAN", "starting_structure": "a guess, made by putting other elements into another crystal's structure, and relaxing or resizing it with learned potentials"}, "ground_state": {"method": "r²SCAN", "program": "dft", "energy_above_hull_meV_per_atom": 44, "magnetic_order": "none"}, "notes_on_the_results": {"notes": ["The free electrons' plasma energy is 2.36 eV (0.7 along a, 3.4 along b and 2.2 along c). The plasmon is given for light polarised along b, where the crystal conducts best. That polarisation's ε₁ first rises through zero at 0.69 eV, but with an ε₂ of 24 that is too damped to count as a plasmon. The lowest zero that is sharp, or has little loss, is the plasmon at 15.26 eV.", "Up to 8 eV, the mean ε₂ of the transitions between bands has a local peak of 21 at 2.2 eV. For light polarised along b, the ε₂ of the transitions between bands is already over 1 at 0.3 eV, the lowest energy that is looked at, so no onset is given. A clear window, in which it stays under 1 just above the plasmon, is looked for only where the plasmon lies under 5 eV.", "At 633 nm, depending on the polarisation, it reflects 47% along a, 50% along b and 50% along c, a contrast of 3 points.", "The absorption of a small sphere of it in water has no strong, clear peak between 0.5 and 5 eV, but rises to 57 μm² per μm³ by 5 eV. The sphere's plasmon needs ε₁ near −3.5 and a small ε₂.", "From 4.49 eV to 5.28 eV, ε₁ is negative for one polarisation and positive for another, and that is the widest of several such stretches. But to count as hyperbolic it has to be larger in size than ε₂ in both, and no such range is 0.05 eV wide. Within that stretch it comes nearest at 5.04 eV, where ε is 1.5 + 8.7i along a, −2.6 + 8.2i along b and −2.1 + 8.8i along c."]}, "run_times": {"this_property": ["r²SCAN single point with independent-particle optics (16 atoms, 216 k-points, 108-point k-mesh for the optics, 237 bands, k·p interpolation between the k-points): 95 s on 16 vCPUs (AMD EPYC)."]}}